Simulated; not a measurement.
{"formula": "AlPS4", "space_group": "C2/m", "property": "spin–orbit splittings at the band edges", "method": {"name": "r²SCAN with spin–orbit coupling", "program": "dft", "known_error": "In our tests on 11 semiconductors with no atom heavier than tellurium, r²SCAN's split-off energies were typically 5% under the measured ones (in Carrier and Wei, arXiv:cond-mat/0403409), while its gaps are usually too narrow, and its spin splittings have had only one test against measurement (Sakano et al., arXiv:1205.3005)."}, "notes": ["The bands, and so the gap, were made self-consistent with spin–orbit coupling, with no atom moved.", "The crystal has an inversion, which with time reversal keeps every level twofold, so no band's spins are split.", "Coordinates of k are in the reciprocal axes of the conventional cell.", "The remaining notes are on the crystal's structure and ground state.", "The gap in r²SCAN+rVV10 is typically 20 to 30% too narrow, by our tests."], "structure": {"cell": {"a": 10.894, "b": 7.305, "c": 6.149, "beta": 91.36}, "sites": [["Al", "4g", 0, 0.2431, 0], ["P", "4i", 0.2015, 0, 0.8404], ["S", "4i", 0.1316, 0, 0.1516], ["S", "4i", 0.393, 0, 0.8084], ["S", "8j", 0.1329, 0.2317, 0.7036]], "relaxed_in": "r²SCAN+rVV10", "starting_structure": "a calculated one from the Open Quantum Materials Database"}, "values": {"r²SCAN_gap_without_the_coupling_eV": 2.31, "r²SCAN_gap_with_the_coupling_eV": 2.31, "valence_top_at": "near k = (0.01, 0.37, −0.02)", "conduction_bottom_at": "near k = (0.15, 0, −0.31)", "valence_spin_splitting_meV": 0, "valence_spin_splitting_coefficient_α_eV_Å": 0, "conduction_spin_splitting_meV": 0, "conduction_spin_splitting_coefficient_α_eV_Å": 0}, "ground_state": {"method": "r²SCAN+rVV10", "program": "dft", "energy_above_hull_meV_per_atom": 7, "magnetic_order": "none"}, "notes_on_the_results": {"notes": ["Without the coupling, neither edge is a threefold level that lies clear of the other bands, so no split-off energy is given.", "The remaining notes are on the crystal's structure and ground state.", "The crystal lies 7 meV per atom above another structure of this formula, one built by analogy with a form of GaPS₄, in space group P2_1/c."]}, "run_times": {"this_property": ["r²SCAN single point, 2 runs (12 atoms): 8 s (48 k-points) and 17 s (150 k-points) on 4 vCPUs (Intel Xeon).", "r²SCAN single point with band energies, 2 runs (12 atoms, 48 k-points): 5 s (bands at 69 k-points) and 6 s (bands at 100 k-points) on 16 vCPUs.", "r²SCAN single point with band energies, 2 runs (12 atoms, 48 k-points): 14 s (bands at 30 k-points) and 15 s (bands at 46 k-points) on 4 vCPUs (Intel Xeon).", "r²SCAN+SOC single point with band energies (12 atoms, 48 k-points, with a search for the band edges over many further k-points): 6 s on 16 vCPUs (AMD EPYC).", "Together these used 8.1 vCPU-minutes."]}}